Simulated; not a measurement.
{"formula": "Ba2WO3F4", "space_group": "Cc", "property": "spontaneous polarisation and its reversal", "method": {"name": "r²SCAN, by the Berry phase along a path from a relaxed non-polar structure, at 0 K", "program": "The DFT code, with our own scripts for that structure, the path, the branch and the barrier", "known_error": "No measurement tests this route's polarisation, but those of 22 ferroelectric phases were typically 28% from the measured ones in our tests."}, "notes": ["The polarisation by this route is the change from the reference, a non-polar structure halfway to the reversed crystal, on the one branch that the Berry phase follows over 10 points of a path from there to the crystal, which are interpolated and not relaxed. It is the charge that this route carries, and one that moves other atoms, or turns whole molecules, can give another size or the opposite sign.", "The components add as vectors along the cell's oblique axes, and so aren't projections.", "The reference was relaxed with its symmetry held, and is given with its own axes, origin and order of sites.", "The shifts of the crystal's sites run from the reference to the crystal, and are measured from the mean of the F atoms.", "The ideal field comes from the path's steepest slope of the energy against the polarisation, with the whole crystal turning over at once. Real crystals switch at far lower fields, by moving the walls between domains, if they don't break down first.", "Of six far references that were found, DFT was given only the two that a learned potential, PET-OMat, chose after relaxing each itself. No value here is the potential's.", "References were sought only in the crystal's primitive cell. An antipolar order that needs a larger cell wasn't tried, and could lie far lower, even below the crystal.", "The search can miss a real ferroelectric, as in our tests it did NaNO₂, which reverses by turning its groups.", "The values leave out spin–orbit coupling.", "The remaining notes are on the crystal's structure and ground state.", "In a wide-gap oxide of Ti, V, Nb, Ta, Mo or W, the gap in r²SCAN is typically 0 to 15% below the measured edge of absorption, by our tests.", "With spin–orbit coupling a gap in r²SCAN is usually too narrow, so it needn't be nearer the real one than the gap without."], "caution": "Some of these results are doubtful; see the notes after them.", "values": {"spontaneous_polarisation_μC_per_cm2": null, "switching_barrier_upper_bound_meV_per_atom": 78.7, "polar_well_depth_upper_bound_meV_per_atom": 64.9, "ideal_switching_field_upper_bound_MV_per_cm": 56.2, "polarisation_by_this_route_μC_per_cm2": 40.5, "its_components_along_the_axes_μC_per_cm2": {"a": -15.3, "c": 29.6}, "quanta_between_branches_μC_per_cm2": {"a": 58.5, "c": 36.6}, "shifts_along_the_polarisation_Å": {"Ba1": 1.12, "Ba2": 0.26, "W": 0.16, "O1": -0.29, "O2": -0.26, "O3": 0.26, "F1": -0.91, "F2": 0.62, "F3": -0.39, "F4": 0.69}, "reference_band_gap_eV": 4.01, "reference_energy_above_the_crystal_meV_per_atom": 64.9, "reference_structure": {"space_group": "C2/c", "cell": {"a": 12.089, "b": 9.613, "c": 7.398, "beta": 124.57}, "sites": [["Ba", "8f", 0.1569, 0.3551, 0.1981], ["W", "4e", 0, 0.9595, 0.25], ["O", "4a", 0, 0, 0], ["O", "8f", 0.137, 0.1559, 0.88], ["F", "8f", 0.0967, 0.4149, 0.4868], ["F", "8f", 0.1331, 0.129, 0.3773]]}}, "structure": {"cell": {"a": 11.481, "b": 9.438, "c": 7.186, "beta": 126.06}, "sites": [["Ba", "4a", 0, 0.1181, 0], ["Ba", "4a", 0.2076, 0.3246, 0.6716], ["W", "4a", 0.3827, 0.031, 0.5483], ["O", "4a", 0.0583, 0.4077, 0.1783], ["O", "4a", 0.2833, 0.1835, 0.3929], ["O", "4a", 0.3674, 0.0607, 0.7919], ["F", "4a", 0.0022, 0.1507, 0.3785], ["F", "4a", 0.1886, 0.0834, 0.893], ["F", "4a", 0.32, 0.4628, 0.0567], ["F", "4a", 0.4619, 0.1664, 0.1905]], "relaxed_in": "r²SCAN", "starting_structure": "a calculated one from the Materials Project"}, "ground_state": {"method": "r²SCAN", "program": "dft", "energy_above_hull_meV_per_atom": 0, "magnetic_order": "none"}, "notes_on_the_results": {"notes": ["The polarisation is given as this route's and not as the crystal's, since only long routes were found, and those can differ widely in the charge that they carry.", "The path has a hump, 59% of the way from the crystal to the reference. It may be far smaller or absent on a better path, and another route could be easier. Without the hump, the barrier would be the reference's own height.", "The path has a gap at every point that was calculated.", "Another reference, in space group C2/c, lies 95.5 meV per atom above the crystal. Its unrelaxed path's barrier is 95.5 meV per atom. By that route the polarisation would be 12.5 μC/cm² along [−1 0 −0.73], since other atoms end in other places, and so more or less charge is carried across the crystal.", "The search found only far references, which take a large shear, or a shift of over 1.2 Å for some atom or 0.56 Å as a root mean square. A real crystal may well not switch by so long a route."]}, "run_times": {"this_property": ["The learned potential PET-OMat, screening of polarisation-switching paths (20 atoms, 6 paths): 35 s on 4 vCPUs (AMD EPYC).", "r²SCAN relaxation, 4 runs (20 atoms): from 6 s (3×3×3 k-mesh, 2 steps) to 14 s (32 k-points, 9 steps) on 16 vCPUs (AMD EPYC), summing to 40 s.", "r²SCAN single point, 2 runs (20 atoms, 108 k-points): 14 to 15 s each on 16 vCPUs (AMD EPYC).", "r²SCAN single point with band energies, 2 runs (20 atoms, 3×3×3 k-mesh): 12 s (bands at 77 k-points) and 17 s (bands at 76 k-points) on 16 vCPUs (AMD EPYC).", "r²SCAN single point with band energies, 2 runs (20 atoms, 3×3×3 k-mesh): 18 s (bands at 15 k-points) and 20 s (bands at 21 k-points) on 4 vCPUs (AMD EPYC).", "r²SCAN single point with Berry-phase polarisation, 20 runs (20 atoms, 4×4×4 k-mesh): 73 s to 1.7 min each on 4 vCPUs (AMD EPYC), summing to 29 min.", "Together these used 2.5 vCPU-hours."]}}